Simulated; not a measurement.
{"formula": "K2S2O7", "space_group": "C2/c", "property": "lattice thermal conductivity", "of": {"temperature_K": 300}, "method": {"name": "the phonons' Boltzmann equation with three-phonon, four-phonon and isotope scattering, and wave-like tunnelling between branches, on forces from r²SCAN", "program": "The DFT code, phono3py 4.13 and FourPhonon 1.3, with our own scripts for the force constants", "known_error": "In our tests near 300 K, some in PBEsol, crystals that were too anharmonic for this method or had imaginary modes came out at 0.3 to 4 times the measured value."}, "notes": ["An element's sites are numbered in the order in which the structure lists them.", "Wavevectors q are in the reciprocal axes of the conventional cell.", "The remaining notes are on the crystal's structure and ground state.", "The gap in r²SCAN is typically 20 to 30% too narrow, by our tests."], "caution": "Some of these results are doubtful; see the notes after them.", "structure": {"cell": {"a": 12.313, "b": 7.302, "c": 7.287, "beta": 93.51}, "sites": [["K", "8f", 0.1469, 0.1479, 0.3567], ["S", "8f", 0.1026, 0.3188, 0.8608], ["O", "4e", 0, 0.5757, 0.25], ["O", "8f", 0.0568, 0.2108, 0.0045], ["O", "8f", 0.1525, 0.2056, 0.725], ["O", "8f", 0.1681, 0.473, 0.9238]], "relaxed_in": "r²SCAN", "starting_structure": "a calculated one from the Materials Project"}, "values": {"conductivity_W_per_m_K": null}, "ground_state": {"method": "r²SCAN", "program": "dft", "energy_above_hull_meV_per_atom": 0, "magnetic_order": "none"}, "notes_on_the_results": {"notes": ["The conductivity isn't settled, since the calculation gives its phonons a mean width of 21.9% of their frequencies, counting none as over 100%, which is too wide for the method, whose limit is 8%. That width may be the method's error, since the crystal has stiff bonds, with phonons up to 1341 cm⁻¹, and where such bonds swing, as in a molecular ion, this method can overstate four-phonon scattering. Without four-phonon scattering, whose calculated rates are unsure once they are so high, the mean width would be 5.3%. The fitted force constants give no imaginary phonon.", "The solution itself came to 0.68 W/(m K), as a mean over directions. That and the figures below may be far off, and count as no values. In our tests, crystals that were too anharmonic mostly came out at 0.4 to 0.9 times their measured conductivities, but CuI at 4 times. The force constants were fitted to the forces in 70 randomly displaced supercells, with Born charges found by perturbation theory with r²SCAN.", "By direction, the solution came to 0.73 W/(m K) along a, 0.62 along b and 0.69 along c.", "The heat capacity is 1.90 MJ/(m³ K). In displacements as large as classical thermal motion's, the cubic forces are 14% of the harmonic ones. The strongest bonds set that figure, which says little of a loosely held atom. Over all the modes, most of which carry little heat, the phonons' widths are on average 21.9% of their frequencies, and would be 5.3% without four-phonon scattering. Four-phonon collisions make 49% of the scattering of those that carry the heat.", "Half of the heat is carried by phonons below 122 cm⁻¹, and nine tenths below 592, in a spectrum that reaches 1341 and whose widest gap runs from 791 to 1043. Half is carried by free paths of over 2.9 nm, in modes that hold 1.3% of the heat capacity. Half is carried by phonons that are faster than 2.0 km/s, and half by those that live longer than 1.5 ps. These medians follow whichever modes still carry the heat, so more scattering can raise them.", "By frequency, in steps of 100 cm⁻¹ from zero, the shares of the heat are 47, 10, 0, 0, 0, 34, 0 and 8%. By branch, counted from the lowest at each wavevector, the first 6 carry 14, 17, 6, 5, 3 and 1%, and the other 60 together 55%.", "These are the 8 modes with the largest shares of the heat on this mesh of 294 wavevectors, each with its number of equivalent wavevectors, its frequency, speed and lifetime, and their joint share: branch 45 at q = (0, 1/7, 1/7), ×4, 557 cm⁻¹, 5.2 km/s, 2.1 ps, 2.5%; branch 4 at q = (1/3, 0, 0), ×2, 39 cm⁻¹, 4.3 km/s, 1.6 ps, 2.4%; branch 3 at q = (0, 1/7, 0), ×2, 30 cm⁻¹, 4.5 km/s, 2.1 ps, 2.3%; branch 2 at q = (0, 0, 1/7), ×2, 14 cm⁻¹, 2.3 km/s, 7.6 ps, 2.2%; branch 2 at q = (0, 1/7, 0), ×2, 15 cm⁻¹, 2.3 km/s, 6.9 ps, 1.9%; branch 1 at q = (0, 0, 1/7), ×2, 12 cm⁻¹, 2.4 km/s, 5.7 ps, 1.7%; branch 2 at q = (0, 1/7, 1/7), ×4, 26 cm⁻¹, 2.7 km/s, 2.0 ps, 1.4%; branch 1 at q = (1/3, 0, 0), ×2, 16 cm⁻¹, 2.1 km/s, 3.4 ps, 1.3%. The modes nearest Γ also stand for the longer waves that the mesh misses, so their shares, and those of the lowest frequencies, depend on the mesh. The four-phonon rates are sampled at random, so the lifetime and share of a mode that is scattered mostly that way can be far off.", "It would be 60% higher without four-phonon scattering, 1% higher with one isotope of each element, and the same by relaxation times. Tunnelling between modes gives 63% of it, or 0.43 W/(m K), which is left out of the shares of the heat above. Our own correction for the longest sound waves, which phono3py's mesh samples poorly, gives 3% of the conductivity. In grains of 100 nm, whose walls scatter every phonon, it is 0.67 W/(m K), or 99% as much. That includes 0.43 W/(m K) of tunnelling, which was calculated again with the walls' scattering added to the modes' widths. Of the heat in those grains, tunnelling aside, half is carried below 125 cm⁻¹ and nine tenths below 593, and the lowest three branches carry 35%. With tunnelling, the conductivity within such a grain is 0.72 W/(m K) along a, 0.61 along b and 0.68 along c. Tunnelling isn't calculated again for the mean values without four-phonon scattering and with one isotope of each element, but is held at 0.43 W/(m K).", "By the fitted force constants, the lowest optical mode at Γ is 38 cm⁻¹, with 47% of its kinetic energy on O (29% on O4 and 12% on O3), 37% on K and 16% on S; and the lowest mode of the waves that double the cell, at the zone-boundary point q = (1, 0, 0), is 26 cm⁻¹, with 47% of its kinetic energy on K, 42% on O (20% on O3 and 18% on O4) and 11% on S. Under 40 cm⁻¹ the fit can be off by tens of cm⁻¹, and can hide a weak instability. A mode can be low because its atoms are heavy, so these shares needn't show which atom is held most loosely.", "At 300 K its phonons are strongly damped. Heat then also shifts their frequencies, which is left out, and can change the value by a third or more. The widths and the four-phonon share may be too high, and the conductivity too low, since the crystal has stiff bonds, with phonons up to 1341 cm⁻¹, and where such bonds swing, as in a molecular ion, this method can overstate four-phonon scattering.", "A separate calculation of its harmonic spectrum, by frozen waves, found no imaginary mode at its own wavevectors."]}, "run_times": {"this_property": ["Drawing of randomly displaced supercells: 3 s on 4 vCPUs (AMD EPYC).", "r²SCAN single point, 74 runs: from 5 s (110 atoms, 2 k-points) to 31 s (110 atoms, 4 k-points) on 16 vCPUs (AMD EPYC), summing to 15 min.", "r²SCAN DFPT permittivity and Born charges with their ground state (22 atoms, 36 k-points, further k-points of its own for the field's response): 15 s on 16 vCPUs (AMD EPYC).", "phono3py and FourPhonon, phonon Boltzmann transport with three-phonon scattering and randomly sampled four-phonon processes, after a fit of force constants to given forces (22 atoms, 294 three-phonon q-points): 6.7 min on 16 vCPUs (AMD EPYC).", "Together these used 5.8 vCPU-hours."]}}